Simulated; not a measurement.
{"formula": "ZnTiSb2O6", "space_group": "P1", "property": "second-order optical susceptibility", "method": {"name": "r²SCAN perturbation theory to third order, for the electrons at low frequency with the ions held", "program": "The DFT code, with our own scripts for the figures over directions", "known_error": "In our tests on 17 crystals with gaps over 1.5 eV in r²SCAN, a main entry was typically 15% from the one measured with infrared light and at worst 3 times it, in NaNO₂, and small entries were far rougher."}, "notes": ["The response has local fields but no excitons, and keeps r²SCAN's own gap, which is about 3.0 eV on its k-mesh, though a mesh can miss the band edges.", "d is half of χ⁽²⁾, in Voigt's notation with x along a and y in the plane of a and b. Symmetry, and Kleinman's at low frequency, gives the entries that aren't listed, and all change sign in the inverted crystal.", "A powder's d is Kurtz and Perry's root mean square over orientations, which ignores phase matching. The largest d is a size, without its sign.", "r²SCAN can make the gap of an oxide of Zn far too narrow and the electrons' response too large, as in our tests it made ZnO's d₃₃ three times what Zu et al. (arXiv:2304.14532) measured.", "The values leave out spin–orbit coupling.", "The remaining notes are on the crystal's structure and ground state.", "The gap in r²SCAN is typically 20 to 30% too narrow, by our tests."], "structure": {"cell": {"a": 5.383, "b": 5.403, "c": 5.868, "alpha": 116.13, "beta": 113.65, "gamma": 91.84}, "sites": [["Zn", "1a", 0, 0, 0], ["Ti", "1a", 0.4858, 0.4484, 0.9703], ["Sb", "1a", 0.3461, 0.7213, 0.5621], ["Sb", "1a", 0.8652, 0.3061, 0.5548], ["O", "1a", 0.1335, 0.2289, 0.8601], ["O", "1a", 0.1585, 0.258, 0.4075], ["O", "1a", 0.178, 0.6877, 0.8367], ["O", "1a", 0.6268, 0.1341, 0.8705], ["O", "1a", 0.6402, 0.6235, 0.3508], ["O", "1a", 0.6665, 0.6425, 0.8399]], "relaxed_in": "r²SCAN", "starting_structure": "a calculated one from the Alexandria database"}, "values": {"powder_d_pm_per_V": 7.29, "largest_d_with_pump_and_harmonic_polarised_alike_pm_per_V": 12.4, "light_polarised_for_that_d": "at θ = 69° from z and φ = −14° from x", "d_pm_per_V": {"d11": -9.1, "d32": -7.32, "d31": -4.36, "d22": 3.46, "d16": 2.18, "d33": 1.86, "d13": -1.05, "d12": 1.02, "d14": 0.07, "d23": -0.06}, "refractive_indices_for_light_polarised": {"at θ = 36° from z and φ = −9° from x": 2.15, "at θ = 83° from z and φ = 90° from x": 2.245, "at θ = 55° from z and φ = −175° from x": 2.304}, "miller_ratio_pm_per_V": 0.115}, "ground_state": {"method": "r²SCAN", "program": "dft", "energy_above_hull_meV_per_atom": 77, "magnetic_order": "none"}, "notes_on_the_results": {"notes": ["Miller's ratio is the powder's d over the cube of the mean linear susceptibility. The run bounds its own numerical error at 0.05 pm/V in an entry of d."]}, "run_times": {"this_property": ["r²SCAN DFPT Raman tensors and χ⁽²⁾ with their ground state (10 atoms, 100 k-points, further k-points of its own for the field's response): 44 s on 16 vCPUs (AMD EPYC)."]}}